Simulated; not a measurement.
{"material": "amorphous Hf₅₄Si₂₄Al₁₁Mg₁₁ oxide", "nominal_atomic_percent": {"Al": 3.88, "Hf": 19.05, "Mg": 3.88, "O": 64.73, "Si": 8.47}, "how_its_cells_were_made": "The learned potential PET-MAD-S 1.6 cooled 6 melts of about 100 atoms (starting temperature 3900 to 4500 K) at 86 to 99 K/ps, with its pressure corrected to DFT's, to 45% of their starting temperature, and then to 300 K in a few ps. VASP, in r²SCAN+rVV10 without spin, then relaxed each glass's atoms and volume at 0 K. Springs kept the hot anions from pairing. So fast a quench leaves more disorder than a real glass has, and the composition may really crystallise or unmix.", "cell": "Number 6 of 6. One cell's values scatter about the glass's.", "atoms_in_the_cell": {"Al": 4, "Hf": 19, "Mg": 3, "O": 65, "Si": 9}, "structure": {"method": "A learned potential's quench, last relaxed in r²SCAN+rVV10 by our DFT code.", "cubic_cell_side_angstrom": 10.634, "positions_angstrom": {"Al": [[3.1, 9.98, 2.46], [5.04, 1.54, 1.42], [6.81, 10.53, 9.74], [8.97, 4.61, 10.13]], "Hf": [[9.9, 1.42, 8.58], [1.83, 7.98, 4.84], [4.53, 3.88, 5.42], [1.25, 9.39, 10.03], [1.81, 3.41, 7.5], [6.08, 5.05, 0.94], [2.65, 6.59, 7.63], [4.9, 7.33, 3.42], [6.06, 0.05, 4.07], [4.94, 8.91, 6.99], [0.12, 7.1, 1.59], [3.93, 0.54, 9.33], [0.17, 10.22, 3.43], [9.83, 2.7, 5.1], [3.95, 7.42, 10.59], [9.74, 5.74, 7.16], [1.47, 1.84, 0.55], [1.57, 5.05, 10.3], [2.13, 0.61, 5.94]], "Mg": [[6.48, 5.96, 8.6], [8.05, 5.54, 2.91], [1.9, 5.13, 4.53]], "O": [[0.91, 6.52, 5.79], [5.37, 4.45, 7.24], [5.64, 2.33, 4.68], [3.42, 1.4, 0.6], [0.97, 3.41, 4.11], [3.51, 4.14, 3.64], [4.46, 0.41, 2.78], [5.79, 6.66, 10.34], [8.97, 7.32, 2.57], [7.84, 9.83, 0.25], [1.78, 7.28, 0.34], [0.92, 8.29, 3.02], [10.35, 5.6, 0.15], [7.44, 7.32, 4.58], [1.36, 3.15, 9.52], [8.5, 5.59, 8.72], [0.32, 1.05, 4.75], [3.24, 5.7, 9.46], [6.32, 6.55, 2.33], [7.97, 0.45, 8.53], [6.06, 4.08, 9.64], [10.59, 3.91, 6.57], [8.02, 4.83, 0.92], [7.17, 9.39, 3.11], [6.25, 2.11, 7.68], [6.57, 1.53, 2.43], [3.04, 2.42, 5.96], [5.09, 8.99, 4.74], [0.05, 2.88, 1.64], [0.8, 5.46, 2.61], [10.23, 8.85, 0.54], [3.28, 7.94, 6.25], [10.19, 0.69, 10.55], [2.88, 4.88, 6.41], [0.91, 9.43, 6.17], [8.12, 2.01, 4.31], [3.52, 10.51, 7.23], [3.3, 9.36, 10.21], [1.56, 10.56, 1.67], [9.3, 3.05, 9.4], [9.37, 4.22, 3.62], [1.83, 0.61, 9.49], [5.68, 1.0, 10.47], [10.4, 9.93, 8.5], [2.33, 3.78, 1.17], [5.56, 9.89, 8.69], [3.99, 5.75, 1.53], [9.6, 7.74, 7.16], [6.69, 4.17, 3.11], [4.18, 7.68, 8.47], [3.98, 8.48, 1.98], [8.06, 5.35, 6.05], [3.06, 6.72, 3.95], [6.64, 0.03, 6.11], [2.38, 10.06, 4.17], [3.9, 2.62, 8.6], [8.81, 1.76, 6.74], [1.0, 5.37, 8.3], [5.48, 5.78, 5.01], [6.37, 7.27, 7.01], [4.86, 3.36, 1.49], [0.9, 1.6, 7.26], [9.38, 0.1, 2.24], [9.45, 9.13, 4.43], [1.34, 8.08, 8.37]], "Si": [[3.61, 4.25, 2.04], [6.84, 6.37, 5.74], [8.29, 8.35, 3.65], [0.14, 3.97, 2.82], [0.13, 8.78, 7.44], [5.38, 3.3, 8.4], [6.86, 2.67, 3.55], [7.36, 1.09, 7.12], [9.29, 10.22, 0.74]]}}, "density": {"method": "The volume that VASP's r²SCAN+rVV10 gave after the learned potential's quench.", "known_error": "It was 4% from the measured density (root mean square) in 45 oxide glasses and dense films.", "g_per_cm3": 6.72}, "thermal_conductivity": {"method": "Calculated by the harmonic theory of Allen and Feldman, in r²SCAN+rVV10 without spin, by our plane-wave PAW DFT code. That relaxed the cell's atoms again at its volume, to 0.003 eV/Å, and found its force constants by perturbation theory, at 500 eV and Γ. They were interpolated to 4×4×4 wavevectors, with the long-ranged forces of the Born charges. A mode's diffusivity sums its couplings to the others by the heat flux, and we gave that sum's delta function a Gaussian's standard deviation of 1.3 meV, which is four spacings of the lower half of the modes. The modes have Bose–Einstein statistics, and the structure is frozen at every temperature. Anharmonicity, the long free paths of sound waves, any electrons' heat and a film's interfaces are left out.", "known_error": "It usually reads low, and it failed its check on films. For about 55 bulk oxide glasses at room temperature, it gave a median 0.8 of the measured value, and 0.65 to 1.1 for eight in ten. About a quarter of those were measured as diffusivities, which we multiplied by our own heat capacities. For 19 oxide and nitride films the median was 0.8 too, but that range was 0.5 to 1.6, and it predicted the changes between one laboratory's films no better than assuming none. In–Zn and In–Ga–Zn oxides read 0.45 to 0.75, and no oxide of Hf or Zr could be checked. Other temperatures are nearly unchecked, and the cold values can be much lower still, as Si₃N₄'s was at 100 K.", "at_300_k_w_per_m_k": 0.76, "along_x_y_and_z_at_300_k_w_per_m_k": [0.707, 0.759, 0.814], "by_temperature_w_per_m_k": {"100 K": 0.371, "150 K": 0.515, "200 K": 0.623, "250 K": 0.702, "300 K": 0.76, "400 K": 0.835, "500 K": 0.879, "600 K": 0.906}}, "dielectric_response": {"method": "Perturbation theory in r²SCAN+rVV10 by our DFT code, on a shifted 2×2×2 mesh, with the ions' part from the harmonic modes at Γ. One soft mode can dominate that part in a cell.", "known_error": "These weren't themselves checked against measurements. In 356 oxide cells both constants were a median 2% above those of a method in VASP, whose static constant erred by about 25% against measured oxides. That one was 1.6 to 1.8 times too high for five of nine films with much La or Zr, and only 0.4 to 0.6 of the four highest measured constants, those of Nb₂O₅, SrTa₂O₆, LaLuO₃ and a bismuth borate.", "electronic_dielectric_constant": 3.57, "static_dielectric_constant": 14.7, "mean_born_charges_e": {"Al": 3.03, "Hf": 4.79, "Mg": 2.19, "O": -2.16, "Si": 3.43}}, "run_times": ["r²SCAN+rVV10 relaxation, perturbation theory with a field and Allen–Feldman sums in our DFT code (100 atoms): 698 s on 16 vCPUs (AMD EPYC)."]}